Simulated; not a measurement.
{"title": "SiHCl₃(g) → SiHCl₂* + Cl*, at the two atoms of one dimer (bare Ge and bare Ge) on otherwise H-covered Ge(001)-2×1", "sort": "dissociative adsorption", "process": "epitaxy on Ge from the vapour, or its doping, pretreatment or contamination", "equation": "SiHCl₃(g) → SiHCl₂* + Cl*", "surface": "H-covered Ge(001)-2×1: rows of dimers, eight to a cell. Each dangling bond bears H, except at the reacting site. The site is the two atoms of one dimer (Ge and Ge), which are bare. What it costs to uncover a site isn't counted. In the equation, * marks a group on the surface.", "molecules": ["trichlorosilane"], "series": [{"series": "dissociative adsorption, as the crystal changes (reaction: SiHCl₃(g) → SiHCl₂* + Cl*; face: (001)-2×1; cover of the other sites: H; site: the two atoms of one dimer)", "what_changes": "the crystal", "here": "Ge, at the two atoms of one dimer (bare Ge and bare Ge)"}, {"series": "dissociative adsorption, as the reaction changes (crystal: Ge; face: (001)-2×1; cover of the other sites: H; at the two atoms of one dimer (bare Ge and bare Ge))", "what_changes": "the reaction", "here": "SiHCl₃(g) → SiHCl₂* + Cl*"}, {"series": "dissociative adsorption, as the crystal changes (reaction: SiHCl₃(g) → SiHCl₂* + Cl*; face: (001)-2×1; cover of the other sites: H; strain: that of growth on Ge; at the two atoms of one dimer (bare Ge and bare Ge))", "what_changes": "the crystal", "here": "Ge"}, {"series": "dissociative adsorption, as the face changes (reaction: SiHCl₃(g) → SiHCl₂* + Cl*; crystal: Ge; cover of the other sites: H)", "what_changes": "the face", "here": "(001)-2×1, at the two atoms of one dimer (bare Ge and bare Ge)"}, {"series": "dissociative adsorption, as the cover of the other sites changes (reaction: SiHCl₃(g) → SiHCl₂* + Cl*; crystal: Ge; face: (001)-2×1; at the two atoms of one dimer (bare Ge and bare Ge))", "what_changes": "the cover of the other sites", "here": "H"}, {"series": "dissociative adsorption, as the site's atoms change (reaction: SiHCl₃(g) → SiHCl₂* + Cl*; crystal: Ge; face: (001)-2×1; cover of the other sites: H; site: the two atoms of one dimer)", "what_changes": "the site's atoms", "here": "at the two atoms of one dimer (bare Ge and bare Ge)"}], "method": {"slab": "The slab has 7 atomic layers, and was built at the bulk's r²SCAN+rVV10 lattice constants. Its lowest two layers are held, as is the underside's ending of H. The top's reconstruction and cover were chosen, and weren't tested against others. For this record DFT relaxed all but the 64 held atoms of the slab's 158 (Ge₁₁₂H₄₆), in a periodic cell of 16.00 by 16.00 Å at 90° (2.56 nm²) that is 27.5 Å high.", "dft": "Plane-wave PAW DFT in our DFT code, with a cutoff of 510 eV (around which the plane waves fade out), the single k-point (0.25, 0.25), Gaussian smearing of 0.02 eV and a dipole correction. Each gas is one molecule in a box, at the same cutoff. Structures were converged on r²SCAN+rVV10's own forces, to 0.03 eV/Å unless a doubt says otherwise, by our optimiser, in which a learned potential only chooses the next point. Each energy is then a single point with a search for lower electronic states, magnetic ones included. The values in HSE06-D3(BJ), rev-vdW-DF2 and RPBE are such single points on r²SCAN+rVV10's structures, and not those methods' own minima or saddles. RPBE has no dispersion term, so can put a state that dispersion binds, as it does a large adsorbed molecule, far too high.", "search": "Paths were searched with the potential PET-MAD (PET-MAD-S 1.6, learned from r²SCAN without spin), with D3(BJ) added. From 2 choices of reacting atoms it relaxed 112 poses with the bonds half made, tried to climb from 19 of them to saddles, and drove the bonds from 10 other starts, and found 7 paths, repeats included. One of the lowest paths was then tried in DFT. Each saddle has a negative curvature in DFT, and was followed down on both sides. A lower path, or another reaction altogether, may exist. Any barrier between the gas and the path's start wasn't searched for in DFT.", "clusters": "A value “on a cluster” is the slab's in HSE06-D3(BJ), plus the named method's less HSE06-D3(BJ)'s on H13Cl3Ge9Si, which is cut from each structure around the reacting atoms, with H on its 12 cut bonds. A gas is its own cluster. Those runs are our DFT code's, all-electron and scalar-relativistic, with the functionals in x2c-TZVPPall with added diffuse functions, and with no counterpoise correction. Whatever the cluster leaves out, such as most of a molecule's binding by dispersion, stays the hybrid's. As a test of the cut, the change from r²SCAN+rVV10 to HSE06-D3(BJ) in the barrier differs by 0.00 eV between cluster and slab, or 1% of that value.", "zero_point_terms": "They are harmonic, from the vibrations of 11 atoms at and around the reacting bonds, with all the others held. Each is for r²SCAN+rVV10's own states, and needn't suit a method whose value is between others.", "warnings": "The optimiser's points go through the program's interface for dynamics, which can warn of a trajectory's energy whenever the search jumps to an unrelated structure. A real change of electronic state at a given structure shows against its single point, and is then listed as a doubt."}, "known_errors": ["This sort of step missed our check against measurements. Against 3 measured activation energies of hydrides' and HCl's sticking on Si(001) and Ge(001), with zero-point terms added and the lowest of our mechanisms for each, r²SCAN+rVV10 was off by 0.33 eV on average (98% of their mean size), and too low in each. On the same structures the error was 0.26 eV (77%) in HSE06-D3(BJ), 0.21 eV (62%) in rev-vdW-DF2, 0.19 eV (57%) in RPBE. An apparent activation energy of sticking is only a rough measure of the saddle's energy from the gas.", "In 94 random steps of this kind, a second search with two to four times the tries found a path more than 0.1 eV lower, or one with no barrier, in 6, where barriers averaged 1.0 eV. Six slower ones hadn't ended, and neither search can find a mechanism that wasn't among its routes.", "On our structures, mostly of non-metals, VASP's single points repeated 133 of r²SCAN+rVV10's barriers to 0.008 eV on average (1% of their mean size), and 159 reaction energies to 0.012 eV (1%). A finer k-mesh moved such values by under 0.01 eV on average (under 1%), and by 0.17 eV at most.", "Energies are electronic ones, extrapolated to no smearing, with no zero-point, thermal or entropy terms and no spin–orbit coupling. They hold for this slab and coverage, and the slab's size wasn't varied for this case."], "reacting_bonds": {"site_and_mechanism": "SiHCl₂ goes to a surface Ge atom and Cl to the other", "bonds_to_form": ["Si159–Ge12", "Cl160–Ge11"], "bonds_to_break": ["Si159–Cl160"]}, "outcome": "One saddle was found on the path.", "values": [{"quantity": "barrier", "definition": "The energy of the saddle less that of the path's start.", "eV": {"r²SCAN+rVV10": 0.35, "HSE06-D3(BJ)": 0.35, "rev-vdW-DF2": 0.43, "RPBE": 0.52, "ωB97M-V on a cluster": 0.47}, "agreement": "The slab's 3 methods with dispersion span 0.08 eV, or 23% of r²SCAN+rVV10's value.", "zero_point_term_to_add_eV": {"r²SCAN+rVV10": -0.01}}, {"quantity": "saddle's energy from the gas", "definition": "The energy of the saddle less that of the reactants apart. It's negative where the saddle lies below the gas's level.", "eV": {"r²SCAN+rVV10": -0.03, "HSE06-D3(BJ)": -0.16, "rev-vdW-DF2": 0.07, "RPBE": 0.66, "ωB97M-V on a cluster": -0.04}, "agreement": "The slab's 3 methods with dispersion disagree on the sign, and span 0.23 eV.", "zero_point_term_to_add_eV": {"r²SCAN+rVV10": -0.01}}, {"quantity": "reverse barrier", "definition": "The energy of the saddle less that of the path's end.", "eV": {"r²SCAN+rVV10": 1.62, "HSE06-D3(BJ)": 1.7, "rev-vdW-DF2": 1.39, "RPBE": 1.28, "ωB97M-V on a cluster": 1.73}, "agreement": "The slab's 3 methods with dispersion span 0.31 eV, or 19% of r²SCAN+rVV10's value.", "zero_point_term_to_add_eV": {"r²SCAN+rVV10": -0.02}}, {"quantity": "largest rise", "definition": "Each method's own largest rise from one state to a later one, between the reactants and the products, among the states that it calculated. In r²SCAN+rVV10 it's from the path's start to the saddle.", "eV": {"r²SCAN+rVV10": 0.35, "HSE06-D3(BJ)": 0.35, "rev-vdW-DF2": 0.43, "RPBE": 0.66, "ωB97M-V on a cluster": 0.47}, "agreement": "The slab's 3 methods with dispersion span 0.08 eV, or 23% of r²SCAN+rVV10's value.", "zero_point_term_to_add_eV": {"r²SCAN+rVV10": -0.01}}, {"quantity": "adsorption energy", "definition": "The energy of the path's start less that of the reactants apart. It's negative where the gas binds, before it reacts. Only places near the reacting sites were searched.", "eV": {"r²SCAN+rVV10": -0.38, "HSE06-D3(BJ)": -0.52, "rev-vdW-DF2": -0.35, "RPBE": 0.14, "ωB97M-V on a cluster": -0.51}, "agreement": "The slab's 3 methods with dispersion agree on the sign, and span 0.17 eV, or 45% of r²SCAN+rVV10's value. RPBE, without dispersion, has the opposite sign to r²SCAN+rVV10.", "zero_point_term_to_add_eV": {"r²SCAN+rVV10": 0.01}}, {"quantity": "reaction energy", "definition": "The energy of the path's end less that of the reactants apart. It's negative where the step releases energy. The product is the minimum in which this path ends, and may not be the lowest.", "eV": {"r²SCAN+rVV10": -1.65, "HSE06-D3(BJ)": -1.86, "rev-vdW-DF2": -1.32, "RPBE": -0.62, "ωB97M-V on a cluster": -1.77}, "agreement": "The slab's 3 methods with dispersion agree on the sign, and span 0.54 eV, or 33% of r²SCAN+rVV10's value. RPBE, without dispersion, has the same sign as r²SCAN+rVV10.", "zero_point_term_to_add_eV": {"r²SCAN+rVV10": 0.01}}, {"quantity": "reaction energy to the lowest product found", "definition": "The same equation's energy, to the lowest product of a separate search over sites and conformers, which a learned potential proposed and DFT relaxed. No path to that product was calculated. This case's series take this value. Its route or site, before it relaxed: SiHCl₂ goes to a surface Ge atom and Cl to the other. In it Ge11 is bonded to Cl160, Ge23, Ge27 and Ge12; Ge12 is bonded to Si159, Ge24, Ge28 and Ge11; Si159 is bonded to H163, Cl161, Cl162 and Ge12; Cl160 is bonded to Ge11.", "eV": {"r²SCAN+rVV10": -1.7, "HSE06-D3(BJ)": -1.94, "rev-vdW-DF2": -1.39, "RPBE": -0.64}, "agreement": "The slab's 3 methods with dispersion agree on the sign, and span 0.55 eV, or 32% of r²SCAN+rVV10's value. RPBE, without dispersion, has the same sign as r²SCAN+rVV10."}], "rate_constants": {"about": "log₁₀ of rates in s⁻¹ over one saddle at one site, by harmonic transition-state theory. Each takes its method's energies, and r²SCAN+rVV10's quantum vibrations of the atoms that the zero-point terms cover, with those under 50 cm⁻¹ raised to that. The spread is that of the methods with dispersion. It isn't the whole error, since tunnelling, other paths, anharmonic motion and the other atoms' entropy are left out. None is given where a barrier is too low for the theory, or from a molecule that the method binds by under 3kT. They haven't been checked against measurements, and aren't rates of growth or etching.", "tables": [{"of": "From the gas over the saddle. It's for a free site and an ideal gas at 1 Torr, and holds while adsorbed molecules mostly desorb again. None is given where they would mostly fill the site.", "rates": [{"celsius": 300, "log10_per_second": {"r²SCAN+rVV10": 0.5, "HSE06-D3(BJ)": 1.7, "rev-vdW-DF2": -0.4, "RPBE": -5.5, "ωB97M-V on a cluster": 0.6}, "spread_in_decades": 2.1}, {"celsius": 400, "log10_per_second": {"r²SCAN+rVV10": 0.6, "HSE06-D3(BJ)": 1.6, "rev-vdW-DF2": -0.2, "RPBE": -4.6, "ωB97M-V on a cluster": 0.7}, "spread_in_decades": 1.8}, {"celsius": 500, "log10_per_second": {"r²SCAN+rVV10": 0.7, "HSE06-D3(BJ)": 1.6, "rev-vdW-DF2": 0.0, "RPBE": -3.8, "ωB97M-V on a cluster": 0.8}, "spread_in_decades": 1.6}]}, {"of": "From the path's start over the saddle. The molecule can desorb instead, so this doesn't rank gases by how readily they react.", "rates": [{"celsius": 300, "log10_per_second": {"r²SCAN+rVV10": 8.6, "HSE06-D3(BJ)": 8.6, "rev-vdW-DF2": 8.0, "RPBE": null, "ωB97M-V on a cluster": 7.6}, "spread_in_decades": 1.0}, {"celsius": 400, "log10_per_second": {"r²SCAN+rVV10": 9.1, "HSE06-D3(BJ)": 9.0, "rev-vdW-DF2": 8.5, "RPBE": null, "ωB97M-V on a cluster": 8.2}, "spread_in_decades": 0.9}, {"celsius": 500, "log10_per_second": {"r²SCAN+rVV10": 9.4, "HSE06-D3(BJ)": 9.4, "rev-vdW-DF2": 8.9, "RPBE": null, "ωB97M-V on a cluster": 8.6}, "spread_in_decades": 0.8}]}, {"of": "Backwards from the path's end over the saddle.", "rates": [{"celsius": 300, "log10_per_second": {"r²SCAN+rVV10": -1.8, "HSE06-D3(BJ)": -2.6, "rev-vdW-DF2": 0.1, "RPBE": 1.1, "ωB97M-V on a cluster": -2.8}, "spread_in_decades": 2.9}, {"celsius": 400, "log10_per_second": {"r²SCAN+rVV10": 0.3, "HSE06-D3(BJ)": -0.3, "rev-vdW-DF2": 2.0, "RPBE": 2.8, "ωB97M-V on a cluster": -0.6}, "spread_in_decades": 2.6}, {"celsius": 500, "log10_per_second": {"r²SCAN+rVV10": 1.8, "HSE06-D3(BJ)": 1.3, "rev-vdW-DF2": 3.3, "RPBE": 4.0, "ωB97M-V on a cluster": 1.1}, "spread_in_decades": 2.2}]}]}, "states": {"about": "All of these are r²SCAN+rVV10's, unless a key names another method. An atom's number is its place in the cell, and a bonded neighbour is any atom within about 1.3 times the sum of the covalent radii, which at a saddle can be a mere contact. Energies count from the surface before the step, with any arriving gas far away. An imaginary wavenumber is from DFT's curvature along a direction that the optimiser's model gave, so its size is a lower limit. Stiff vibrations are the harmonic ones above 1300 cm⁻¹, of the atoms around the reacting bonds alone. Bader's charges are left out where their basins were doubtful, and on a slab with covalent bonds between like atoms, where their signs can mislead. Löwdin's are on another scale, and are too positive by the electrons that their orbitals miss, as their mean shows. A slab's gap and edges are those of the whole thin slab at its k-points, surface states and underside included, so they aren't the material's own. Those points omit Γ, so they can overstate even the slab's gap, and serve only to compare states. Where a molecule has no bound empty level, its LUMO is a state of its box. The dipole is the whole cell's, and is positive where its positive end is on top.", "in_order": [{"state": "the surface before the step", "is": "a minimum", "bonded_neighbours_Å": {"Ge11": "Ge23 2.43, Ge27 2.44, Ge12 2.50", "Ge12": "Ge11 2.50, Ge28 2.52, Ge24 2.52"}, "loewdin_charges_e": {"Ge11": 0.21, "Ge12": -0.1, "mean of all atoms": 0.03}, "gap_eV": {"r²SCAN+rVV10": 1.12, "HSE06-D3(BJ)": 1.5}, "band_edges_from_the_vacuum_eV": {"r²SCAN+rVV10": {"highest_filled": -5.08, "lowest_empty": -3.97}, "HSE06-D3(BJ)": {"highest_filled": -5.24, "lowest_empty": -3.74}}, "dipole_e_Å": 0.15}, {"state": "the arriving gas", "is": "a molecule of SiHCl₃", "lengths_Å": {"Si159–Cl160": 2.03}, "stiff_vibrations_per_cm": [2303], "bonded_neighbours_Å": {"Si159": "H163 1.47, Cl162 2.03, Cl160 2.03, Cl161 2.03", "Cl160": "Si159 2.03"}, "loewdin_charges_e": {"Si159": 1.09, "Cl160": -0.22, "mean of all atoms": 0.07}, "homo_lumo_gap_eV": {"r²SCAN+rVV10": 7.45, "HSE06-D3(BJ)": 8.21}}, {"state": "the path's start", "is": "a minimum", "energy_eV": -0.38, "lengths_Å": {"Si159–Ge12": 3.97, "Cl160–Ge11": 2.99, "Si159–Cl160": 2.06}, "stiff_vibrations_per_cm": [2315], "bonded_neighbours_Å": {"Ge11": "Ge27 2.44, Ge23 2.44, Ge12 2.53", "Ge12": "Ge28 2.52, Ge24 2.52, Ge11 2.53", "Si159": "H163 1.46, Cl162 2.02, Cl161 2.03, Cl160 2.06", "Cl160": "Si159 2.06"}, "loewdin_charges_e": {"Ge11": 0.2, "Ge12": -0.14, "Si159": 1.07, "Cl160": -0.17, "mean of all atoms": 0.03}, "gap_eV": {"r²SCAN+rVV10": 1.36, "HSE06-D3(BJ)": 1.74}, "dipole_e_Å": 0.32}, {"state": "the saddle", "is": "a saddle", "energy_eV": -0.03, "lengths_Å": {"Si159–Ge12": 2.85, "Cl160–Ge11": 2.53, "Si159–Cl160": 2.18}, "angles_deg": {"Cl160–Si159–Ge12": 84, "Si159–Cl160–Ge11": 103}, "imaginary_wavenumber_per_cm": 65, "stiff_vibrations_per_cm": [2250], "bonded_neighbours_Å": {"Ge11": "Ge23 2.44, Ge27 2.44, Ge12 2.49, Cl160 2.53", "Ge12": "Ge28 2.48, Ge24 2.49, Ge11 2.49, Si159 2.85", "Si159": "H163 1.47, Cl162 2.05, Cl161 2.09, Cl160 2.18, Ge12 2.85", "Cl160": "Si159 2.18, Ge11 2.53"}, "loewdin_charges_e": {"Ge11": 0.22, "Ge12": -0.13, "Si159": 0.95, "Cl160": -0.11, "mean of all atoms": 0.03}, "gap_eV": {"r²SCAN+rVV10": 1.74, "HSE06-D3(BJ)": 2.13}, "dipole_e_Å": -0.18}, {"state": "the path's end", "is": "a minimum", "energy_eV": -1.65, "lengths_Å": {"Si159–Ge12": 2.37, "Cl160–Ge11": 2.19, "Si159–Cl160": 4.16}, "stiff_vibrations_per_cm": [2229], "bonded_neighbours_Å": {"Ge11": "Cl160 2.19, Ge27 2.44, Ge23 2.45, Ge12 2.51", "Ge12": "Si159 2.37, Ge24 2.46, Ge28 2.46, Ge11 2.51", "Si159": "H163 1.48, Cl161 2.05, Cl162 2.06, Ge12 2.37", "Cl160": "Ge11 2.19"}, "loewdin_charges_e": {"Ge11": 0.31, "Ge12": -0.07, "Si159": 0.83, "Cl160": -0.27, "mean of all atoms": 0.03}, "gap_eV": {"r²SCAN+rVV10": 1.77, "HSE06-D3(BJ)": 2.16}, "dipole_e_Å": -0.1}]}, "structures": {"about": "Positions in Å of the reacting groups and the atoms that hold them, with the vacuum along +z. The slab is periodic in its plane, so two bonded atoms may be printed a cell apart. The minima and saddles are r²SCAN+rVV10's.", "the path's start": "Ge11 9.07 8.00 14.99; Ge12 11.49 8.01 15.74; Ge23 8.10 5.96 14.07; Ge24 11.88 6.10 14.14; Ge27 8.11 10.04 14.05; Ge28 11.88 9.90 14.12; Si159 9.13 7.91 18.93; Cl160 7.59 8.13 17.58; Cl161 8.37 8.18 20.79; Cl162 9.88 6.04 18.75; H163 10.15 8.91 18.64", "the saddle": "Ge11 8.96 8.00 15.02; Ge12 11.38 8.01 15.58; Ge23 8.09 5.93 14.06; Ge24 11.90 6.06 14.13; Ge27 8.09 10.06 14.05; Ge28 11.90 9.94 14.11; Si159 10.62 8.25 18.31; Cl160 8.60 8.06 17.53; Cl161 9.93 8.57 20.26; Cl162 11.62 6.48 18.59; H163 11.29 9.54 18.11", "the path's end": "Ge11 8.71 8.01 15.24; Ge12 11.22 7.99 15.35; Ge23 8.10 5.96 14.06; Ge24 11.87 5.99 14.07; Ge27 8.11 10.04 14.03; Ge28 11.89 10.00 14.10; Si159 11.96 7.70 17.58; Cl160 7.84 8.11 17.25; Cl161 10.77 6.36 18.57; Cl162 13.86 6.91 17.48; H163 12.04 8.92 18.42"}, "run_times": ["relaxations with the learned potential PET-MAD and D3(BJ) (158 atoms): 27 s on 8 vCPUs (Intel Xeon).", "search for the step's paths with the learned potential PET-MAD and D3(BJ) (163 atoms): 2,316 s on 16 vCPUs (Intel Xeon).", "r²SCAN+rVV10 relaxation in our DFT code, with the learned potential PET-MAD choosing the steps, 7 runs (158 to 163 atoms): 108 to 501 s each on 16 vCPUs (AMD EPYC, Intel Xeon).", "r²SCAN+rVV10 single point in our DFT code, with a search for lower electronic states, 10 runs (158 to 163 atoms): 271 to 438 s each on 16 vCPUs (AMD EPYC).", "r²SCAN+rVV10 relaxation of a molecule in our DFT code, with the learned potential PET-MAD choosing the steps (5 atoms): 15 s on 8 vCPUs (AMD EPYC).", "r²SCAN+rVV10 single point of a molecule in our DFT code, with a search for lower electronic states (5 atoms): 18 s on 8 vCPUs (AMD EPYC).", "r²SCAN+rVV10 search for saddles and their ends in our DFT code, with the learned potential PET-MAD choosing the steps (163 atoms): 1,329 s on 16 vCPUs (AMD EPYC).", "search for the lowest product with the learned potential PET-MAD and D3(BJ) (163 atoms): 384 s on 16 vCPUs (Intel Xeon).", "rev-vdW-DF2 single point in our DFT code, with a search for lower electronic states, 2 runs (158 to 163 atoms): 143 to 179 s each on 16 vCPUs (AMD EPYC).", "RPBE single point in our DFT code, with a search for lower electronic states, 2 runs (158 to 163 atoms): 138 to 156 s each on 16 vCPUs (AMD EPYC).", "HSE06-D3(BJ) single point in our DFT code, with a search for lower electronic states (163 atoms): 46 s on one H100.", "ωB97M-V single point in our DFT code, with a search for lower electronic states (163 atoms): 126 s on one H100.", "rev-vdW-DF2 single point of a molecule in our DFT code, with a search for lower electronic states (5 atoms): 12 s on 8 vCPUs (AMD EPYC).", "RPBE single point of a molecule in our DFT code, with a search for lower electronic states (5 atoms): 7 s on 8 vCPUs (AMD EPYC).", "HSE06-D3(BJ) single point of a molecule in our DFT code, with a search for lower electronic states (5 atoms): 16 s on 8 vCPUs (AMD EPYC).", "HSE06-D3(BJ) single point in our DFT code, with a search for lower electronic states (158 atoms): 40 s on one H200.", "rev-vdW-DF2 single points on 3 structures in our DFT code, with a search for lower electronic states (163 atoms): 803 s on 16 vCPUs (AMD EPYC).", "RPBE single points on 3 structures in our DFT code, with a search for lower electronic states (163 atoms): 611 s on 16 vCPUs (AMD EPYC).", "HSE06-D3(BJ) single points on 3 structures in our DFT code, with a search for lower electronic states (163 atoms): 124 s on one H200.", "r²SCAN+rVV10 force constants by finite differences in our DFT code, 4 runs (158 to 163 atoms): 803 to 3,641 s each on 16 vCPUs (AMD EPYC).", "r²SCAN+rVV10 force constants by finite differences in our DFT code (5 atoms): 65 s on 8 vCPUs (AMD EPYC).", "single points of a molecule or a capped cluster in HSE06-D3(BJ), ωB97M-V, r²SCAN+rVV10, in a triple-zeta basis, in our DFT code, 2 runs (5 to 21 atoms): 5 to 26 s each on 8 vCPUs (AMD EPYC).", "single points of a molecule or a capped cluster in HSE06-D3(BJ), ωB97M-V, r²SCAN+rVV10, in a triple-zeta basis, in our DFT code, 3 runs (26 atoms): 47 to 67 s each on 16 vCPUs (AMD EPYC, Intel Xeon)."]}